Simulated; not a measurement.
{"formula": "SrHI2", "space_group": "C2/m", "property": "spin–orbit splittings at the band edges", "method": {"name": "r²SCAN with spin–orbit coupling", "program": "dft", "known_error": "In our tests on 11 semiconductors with no atom heavier than tellurium, r²SCAN's split-off energies were typically 5% under the measured ones (in Carrier and Wei, arXiv:cond-mat/0403409), while its gaps are usually too narrow, and its spin splittings have had only one test against measurement (Sakano et al., arXiv:1205.3005)."}, "notes": ["The bands, and so the gap, were made self-consistent with spin–orbit coupling, with no atom moved.", "The crystal has an inversion, which with time reversal keeps every level twofold, so no band's spins are split.", "Coordinates of k are in the reciprocal axes of the conventional cell.", "The remaining notes are on the crystal's structure and ground state.", "The gap of a halide in r²SCAN+rVV10 is typically 25 to 35% too narrow, by our tests.", "With spin–orbit coupling a gap in r²SCAN+rVV10 is usually too narrow, so it needn't be nearer the real one than the gap without."], "caution": "Some of these results are doubtful; see the notes after them.", "structure": {"cell": {"a": 15.93, "b": 4.832, "c": 8.368, "beta": 119.73}, "sites": [["Sr", "4i", 0.2302, 0, 0.2318], ["H", "4i", 0.001, 0, 0.9562], ["I", "4i", 0.1318, 0, 0.7809], ["I", "4i", 0.3811, 0, 0.6802]], "relaxed_in": "r²SCAN+rVV10", "starting_structure": "a calculated one from the Open Quantum Materials Database"}, "values": {"r²SCAN_gap_without_the_coupling_eV": 4.31, "r²SCAN_gap_with_the_coupling_eV": 4.08, "valence_top_at": "Γ", "conduction_bottom_at": "near k = (0.02, 0.44, −0.5)", "valence_spin_splitting_meV": 0, "valence_spin_splitting_coefficient_α_eV_Å": 0, "conduction_spin_splitting_meV": 0, "conduction_spin_splitting_coefficient_α_eV_Å": 0}, "ground_state": {"method": "r²SCAN+rVV10", "program": "dft", "energy_above_hull_meV_per_atom": 16, "magnetic_order": "none"}, "notes_on_the_results": {"notes": ["Without the coupling, the valence edge at Γ has three levels within 405 meV. With it, the second pair of levels there lies 285 meV lower than the first, and the third 514 meV lower. The closest fit to one threefold level has a split-off energy of 266 meV. That doesn't count as a value, since levels so far apart may be unrelated, and fit by chance.", "Without the coupling, the conduction edge isn't a threefold level that lies clear of the other bands, so it gets no split-off energy.", "The remaining notes are on the crystal's structure and ground state.", "The crystal's relaxation began in space group P-1 with 8 atoms in the primitive cell, and ended within 0.03 Å of the higher symmetry of space group C2/m.", "The crystal's strongest bonds, judged by their lengths, formed layers before its relaxation, and now form a three-dimensional network."]}, "run_times": {"this_property": ["r²SCAN single point (8 atoms, 36 k-points): 7 s on 4 vCPUs (Intel Xeon).", "r²SCAN single point (8 atoms, 160 k-points): 10 s on 16 vCPUs (Intel Xeon).", "r²SCAN single point with band energies (8 atoms, 36 k-points, bands at 154 k-points): 8 s on 16 vCPUs (Intel Xeon).", "r²SCAN single point with band energies, 2 runs (8 atoms, 36 k-points): 8 s (bands at 15 k-points) and 14 s (bands at 52 k-points) on 4 vCPUs.", "r²SCAN+SOC single point with band energies (8 atoms, 36 k-points, with a search for the band edges over many further k-points): 7 s on 16 vCPUs (AMD EPYC).", "Together these used 8.6 vCPU-minutes."]}}